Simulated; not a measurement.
{"formula": "Ba3Bi2FeO9", "space_group": "P-3m1", "property": "phonon spectrum", "method": {"name": "harmonic phonons by finite displacements in r²SCAN+U", "program": "Our DFT code for the forces and phonopy 4.13 for the interpolation, with our own scripts for the force constants and sums", "known_error": "In our tests of r²SCAN, 11 of 136 crystals with a measured structure had an imaginary mode, and in 7 crystals whose lowest mode was at 20i to 73i cm⁻¹, VASP's lay within 9 cm⁻¹ of it."}, "notes": ["The force constants are from frozen waves at 6 distinct wavevectors, on a superlattice that is at least 11 Å across. The softest waves were calculated again with more k-points.", "Its magnetic state has less symmetry than its space group, as has any distortion that comes with it, which can split modes, and where it makes two kinds of one named point, the softer is listed.", "The electrons are smeared by 0.15 eV, which weakens any anomaly that comes from the Fermi surface.", "The zone's boundary is listed only where a wave doubles the cell.", "r²SCAN can invent an imaginary mode in a magnetic metal: in our test it gave a stable ferromagnet (hcp Co) a large one, in two programs.", "The k-points can move a metal's low modes far: in our tests a denser mesh raised one by half in one metal, and made a large imaginary one real in another.", "The dispersion's lines are in the reciprocal axes of the conventional cell, and run from Γ up to the wave that doubles the primitive cell. A point with * is interpolated, which is least sure for the lowest branches, and can make a real mode imaginary. The moments make some equivalent directions unlike. Each line is only one of those, and its indices don't say which.", "A negative frequency is an imaginary one.", "The vibrations are calculated without spin–orbit coupling, which can shift them with such heavy atoms.", "The remaining notes are on the crystal's structure and ground state.", "A non-collinear magnetic order, of which none was calculated, may be lower.", "r²SCAN+U can choose the wrong magnetic order, or give one to a crystal that really has none."], "caution": "Some of these results are doubtful; see the notes after them.", "structure": {"cell": {"a": 5.947, "c": 7.312}, "sites": [["Ba", "1a", 0, 0, 0], ["Ba", "2d", "1/3", "2/3", 0.3386], ["Bi", "2d", "1/3", "2/3", 0.8208], ["Fe", "1b", 0, 0, 0.5], ["O", "3e", 0.5, 0, 0], ["O", "6i", 0.1606, 0.8394, 0.6595]], "relaxed_in": "r²SCAN+U (U = 2.5 eV on Fe)", "starting_structure": "a calculated one from the Alexandria database"}, "values": {"has_imaginary_modes": null, "highest_frequency_cm-1": 616, "optical_frequencies_at_gamma_cm-1": [76, 87, 87, 92, 92, 92, 104, 107, 108, 109, 109, 111, 115, 125, 127, 186, 196, 196, 196, 200, 202, 204, 208, 208, 239, 244, 248, 293, 295, 299, 302, 331, 337, 391, 417, 418, 478, 480, 488, 502, 505, 588], "frequencies_at_zone_boundary_cm-1": {"A": [-16, 18, 31, 56, 56, 66, 67, 84, 100, 100, 101, 101, 117, 117, 121, 128, 128, 138, 172, 186, 203, 204, 210, 211, 235, 237, 241, 245, 248, 249, 251, 297, 299, 312, 312, 315, 424, 437, 438, 442, 468, 473, 494, 497, 590], "M": [66, 71, 75, 81, 84, 84, 85, 86, 89, 98, 112, 121, 136, 138, 142, 150, 163, 166, 168, 192, 196, 205, 211, 217, 232, 243, 244, 249, 255, 269, 274, 286, 288, 323, 337, 359, 376, 418, 440, 464, 474, 476, 486, 497, 606], "L": [70, 77, 78, 81, 84, 86, 87, 89, 105, 110, 116, 121, 129, 131, 144, 148, 157, 160, 169, 205, 207, 210, 216, 223, 225, 229, 234, 237, 244, 279, 281, 284, 284, 333, 348, 367, 367, 406, 424, 466, 479, 481, 483, 506, 608]}, "dispersion_cm-1": {"(ζ, 0, 0)": {"ζ = 0": [0, 0, 0, 76, 87, 87, 92, 92, 93, 104, 107, 108, 109, 109, 111, 115, 125, 127, 186, 196, 196, 196, 200, 202, 203, 207, 208, 239, 244, 248, 293, 295, 299, 302, 331, 337, 391, 417, 418, 478, 480, 488, 502, 505, 588], "ζ = 1/4*": [45, 47, 73, 78, 85, 87, 87, 91, 92, 93, 110, 112, 120, 123, 132, 138, 153, 161, 166, 185, 192, 199, 206, 212, 217, 229, 238, 242, 243, 265, 282, 289, 294, 299, 346, 353, 370, 427, 444, 451, 478, 483, 491, 501, 599], "ζ = 1/2": [66, 71, 75, 81, 84, 84, 85, 86, 89, 98, 112, 121, 136, 138, 142, 150, 163, 166, 168, 192, 196, 205, 211, 217, 232, 243, 244, 249, 255, 269, 274, 286, 288, 323, 337, 359, 376, 418, 440, 464, 474, 476, 486, 497, 606]}, "(ζ, ζ, 0)": {"ζ = 0": [0, 0, 0, 76, 87, 87, 92, 92, 93, 104, 107, 108, 109, 109, 111, 115, 125, 127, 186, 196, 196, 196, 200, 202, 203, 207, 208, 239, 244, 248, 293, 295, 299, 302, 331, 337, 391, 417, 418, 478, 480, 488, 502, 505, 588], "ζ = 1/3*": [67, 71, 80, 80, 82, 83, 92, 96, 96, 113, 116, 117, 124, 128, 129, 155, 159, 161, 187, 194, 195, 225, 227, 227, 238, 239, 243, 255, 256, 261, 265, 269, 273, 337, 340, 356, 386, 388, 457, 459, 470, 478, 485, 499, 608], "ζ = 1/2": [66, 71, 75, 81, 84, 84, 85, 86, 89, 98, 112, 121, 136, 138, 142, 150, 163, 166, 168, 192, 196, 205, 211, 217, 232, 243, 244, 249, 255, 269, 274, 286, 288, 323, 337, 359, 376, 418, 440, 464, 474, 476, 486, 497, 606]}, "(0, 0, ζ)": {"ζ = 0": [0, 0, 0, 76, 87, 87, 92, 92, 93, 104, 107, 108, 109, 109, 111, 115, 125, 127, 186, 196, 196, 196, 200, 202, 203, 207, 208, 239, 244, 248, 293, 295, 299, 302, 331, 337, 391, 417, 418, 478, 480, 488, 502, 505, 588], "ζ = 1/4*": [34, 34, 58, 63, 65, 70, 78, 79, 80, 98, 98, 98, 111, 112, 115, 132, 132, 149, 168, 198, 200, 201, 207, 209, 212, 214, 236, 242, 244, 250, 274, 277, 309, 311, 318, 329, 405, 426, 428, 467, 474, 478, 498, 501, 589], "ζ = 1/2": [-16, 18, 31, 56, 56, 66, 67, 84, 100, 100, 101, 101, 117, 117, 121, 128, 128, 138, 172, 186, 203, 204, 210, 211, 235, 237, 241, 245, 248, 249, 251, 297, 299, 312, 312, 315, 424, 437, 438, 442, 468, 473, 494, 497, 590]}}, "density_of_states": {"bin_width_cm-1": 40, "percent_of_modes": [0, 8, 19, 11, 7, 14, 9, 6, 5, 3, 3, 6, 6, 0, 1, 2], "percent_imaginary": "<0.1"}, "mean_frequency_cm-1": null, "zero_point_energy_meV_per_atom": null, "vibrational_entropy_J_per_K_mol_atoms": null, "isochoric_heat_capacity_J_per_K_mol_atoms": null}, "ground_state": {"method": "r²SCAN+U", "program": "our DFT code", "energy_above_hull_meV_per_atom": 12, "magnetic_order": "antiferromagnetic"}, "notes_on_the_results": {"notes": ["It isn't settled whether any mode is imaginary. The lowest calculated mode is 16i cm⁻¹ at A. That mode's stiffness is within the calculation's noise of zero. It has 99% of its kinetic energy on O. O moves furthest.", "The sums over the modes don't count as values, since they need every mode to be real, which is in doubt. With every imaginary mode taken as a real one of the same size, the sums over the zone give a mean frequency of 236 cm⁻¹, a zero-point energy of 43.9 meV per atom, and at 298 K an entropy of 28.1 and a heat capacity of 21.9 J/(K·mol of atoms). The lowest gap in the spectrum runs from 506 to 588 cm⁻¹.", "It's calculated as a metal, without LO–TO splitting, so if the real crystal has a gap, the top of each band of modes may be too low.", "The forces are those of its calculated antiferromagnetic order at 0 K.", "The remaining notes are on the crystal's structure and ground state.", "In its magnetic order, a distortion shifts atoms by up to 0.01 Å, which is averaged out in the structure that is given.", "The crystal comes out as a metal with its U, which suits insulators: a U favours moments, and an order of charges or orbitals that would open a gap can be missed."]}, "run_times": {"this_property": ["Our DFT code, r²SCAN+U single point, 148 runs (spin-polarised): from 62 s (30 atoms, 128 k-points) to 11 min (60 atoms, 120 k-points) on 16 vCPUs, summing to 11 h.", "phonopy, phonon spectrum and thermal properties from given force constants (15 atoms): 2 s on 4 vCPUs (AMD EPYC).", "phonopy, phonon density of states from given force constants (15 atoms): 2 s on 4 vCPUs (AMD EPYC).", "phonopy, phonon dispersion from given force constants (15 atoms): 2 s on 4 vCPUs (AMD EPYC).", "Together these used 170 vCPU-hours."]}}